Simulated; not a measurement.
{"formula": "AgAuBi", "space_group": "P4/nmm", "property": "orbital make-up of the electronic states", "method": {"name": "r²SCAN, with Löwdin's projections of the states", "program": "our DFT code", "known_error": "In our tests on 61 crystals, our DFT code and VASP agreed within 0.05 eV on a centre and 1 point on a share nine times in ten, but another choice of orbitals often changes a share by 10 to 60% of itself, and typically moves a centre by 0.1 eV, or by 0.3 for an early metal's d and 0.7 for a metal's p."}, "notes": ["Our DFT code projects the states on free atoms' orbitals, made orthogonal by Löwdin's method, and our own script averages over energy, so counts and shares are approximate.", "A shell's centre is the mean energy of the middle 80% of its filled states, over all its element's atoms, and its marks are the means around their 10% and 90% points. Its count includes its share of the bonds, so a formally empty shell has one too.", "Energies are from the Fermi level, and states are counted down to −12 eV, or −17 for Bi 6s and Bi 6p. A shell may have gaps between its marks, so its centre is a mean and needn't be a level. Weight in a distant band can pull a mark far out, and the centre too.", "Densities of states are of both spins, and are converged to about 5%, except beside narrow peaks and in dips. Those at the Fermi level are averaged over about 0.1 eV, so beside a steep edge they take in its tail.", "The rest of the states lies in shells that aren't named, such as most elements' outer s, or in no orbital, as between the atoms. Most metals' empty p shells aren't projected on, so their neighbours' counts and shares take in part of that weight.", "These states are calculated without spin–orbit coupling, which would split Au 5d and Bi 6p."], "structure": {"origin_choice": 2, "cell": {"a": 4.28, "c": 7.249}, "sites": [["Ag", "2a", 0.75, 0.25, 0], ["Au", "2c", 0.25, 0.25, 0.2672], ["Bi", "2c", 0.25, 0.25, 0.6733]], "relaxed_in": "r²SCAN", "starting_structure": "a calculated one from the Alexandria database"}, "values": {"filled_shells": {"Ag 4d": {"electrons_per_atom": 9.9, "centre_eV": -4.8, "lower_mark_eV": -6.0, "upper_mark_eV": -3.5}, "Au 5d": {"electrons_per_atom": 9.7, "centre_eV": -4.65, "lower_mark_eV": -5.9, "upper_mark_eV": -3.3}, "Bi 6s": {"electrons_per_atom": 1.9, "centre_eV": -11.06, "lower_mark_eV": -12.3, "upper_mark_eV": -4.4}, "Bi 6p": {"electrons_per_atom": 3.4, "centre_eV": -3.29, "lower_mark_eV": -6.4, "upper_mark_eV": -0.5}}, "states_at_the_fermi_level_per_eV_per_atom": 0.39, "mean_states_per_eV_per_atom_in_ranges_from_the_fermi_level": {"−1.5 to 0 eV": 0.36, "−0.3 to 0 eV": 0.38, "0 to 0.3 eV": 0.39, "0 to 1.5 eV": 0.37}, "shares_at_the_fermi_level_percent": {"Bi 6p": 58, "Au 5d": 8, "Ag 4d": 5, "Bi 6s": 2, "the rest": 27}, "states_at_the_fermi_level_per_eV_per_atom_of_its_element": {"Ag 4d": 0.056, "Au 5d": 0.097, "Bi 6s": 0.022, "Bi 6p": 0.68}}, "ground_state": {"method": "r²SCAN", "program": "our DFT code", "energy_above_hull_meV_per_atom": 65, "magnetic_order": "none"}, "notes_on_the_results": {"notes": ["Within 1.5 eV of the Fermi level the density of states, per eV and atom and averaged over about 0.1 eV, is highest (0.41) at +0.60 eV. Within 1.5 eV of the Fermi level it is lowest (0.30) at +1.15 eV."]}, "run_times": {"this_property": ["Our DFT code, r²SCAN single point with density of states (6 atoms, 320 k-points, 2,025-point k-mesh for the density of states): 49 s on 4 vCPUs (Intel Xeon)."]}}